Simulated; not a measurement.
{"reaction": "SnCl2(SMe2) → SnCl2 + Me2S", "what": "Loss of SMe2 from dichloro(dimethyl sulfide)tin as a neutral molecule, in the gas", "ligands": {"SMe2": "dimethyl sulfide"}, "about": "Each species is calculated as one uncharged molecule in vacuum, in its lowest form found, whatever its form in a real solid, liquid or vapour. Molecules are chosen to fill series, and some have never been made.", "series": ["Loss of SMe2 from MCl2(SMe2) as a neutral molecule, in the gas", "Loss of L from SnCl2L as a neutral molecule, in the gas"], "method": {"program": "The DFT code, in Gaussian basis sets, with all electrons and scalar relativity (X2C).", "structures": "Shapes, conformers and spins were searched with the learned potential OrbMol-v2. The lowest few of each spin were then relaxed in PBE0-D3(BJ), which also gave the harmonic vibrations. That used x2c-TZVPPall on C and H, and the energies' basis on other atoms.", "energies": "Single points on those structures, each with a search for lower electronic states, in x2c-TZVPPall (quadruple zeta from K on) with added diffuse functions, and with no counterpoise correction. Open shells are unrestricted, and so is a singlet where that lowers it. Each species has the spin that is lowest in ωB97M-V, which is the main method. ωB97M(2) is a double hybrid.", "CCSD(T)": "On restricted Hartree–Fock orbitals, in x2c-TZVPPall, plus MP2's change on going to x2c-QZVPPall with added diffuse functions. Hf to Hg instead have cc-pwCVTZ-PP and cc-pwCVQZ-PP, with core potentials. The valence is correlated, with any shells just under it, and the rest is frozen. It isn't extrapolated to a complete basis.", "thermal_terms": "An ideal gas at 1 bar, of rigid rotors with PBE0-D3(BJ)'s unscaled harmonic vibrations. The entropy of modes under about 100 cm⁻¹ is damped by Grimme's formula. Only one conformer counts, so entropies and free energies of floppy molecules are rough. All the methods share these terms, and the spin–orbit shift.", "charges_and_bond_orders": "Intrinsic charges and spin populations come from the DFT code's own form of intrinsic atomic orbitals, and bond orders are Wiberg–Mayer indices in similar orbitals.", "spin_orbit_coupling": "Its shift is that of self-consistent two-component PBE0, in a triple-zeta basis with spin–orbit core potentials on heavy atoms. A light degenerate radical has its first-order lowering instead, and a free F, Cl or Br atom has its hydride's shift plus that lowering (an atom's from the DFT code's built-in PBE atom)."}, "check_against_measurements": "This reaction counts as unchecked, as the check had too few cases like it. On 25 measured binding enthalpies of neutral ligands (mostly CO on transition metals, and amines and ethers on group 13), ωB97M-V is off by a mean of 13 kJ/mol (12%), and misses the marks that were set beforehand.", "check_of_the_search": "Of 139 random reactions that were searched again, with 2.5 times the effort and other random starts, 0 of 263 species and 2 of 32 saddles came out over 4 kJ/mol lower. The largest fall in a barrier was 41 kJ/mol (13%). The reaction enthalpies moved by a mean of 0.1 kJ/mol (0.04%). That leaves out 1 whose repeat hadn't ended.", "products_less_reactants": {"enthalpy_at_298_K_kJ_per_mol": {"ωB97M-V": 81.0, "PBE0-D3(BJ)": 87.9, "r²SCAN-D4": 87.3, "ωB97M(2)": 81.0, "CCSD(T)": 79.6}, "agreement": "The 5 values agree on its sign. They span 8 kJ/mol, or 10% of ωB97M-V's.", "its_parts_kJ_per_mol": {"ωB97M-V electronic energy": 87.4, "spin–orbit shift": -0.2, "PBE0-D3(BJ) zero-point energy": -5.2, "heating to 298 K": -1.1}, "PBE0-D3(BJ)_entropy_at_298_K_J_per_mol_K": 153, "ωB97M-V_Gibbs_energy_at_1_bar_kJ_per_mol": {"298 K": 36, "500 K": 3, "700 K": -28}, "D3(BJ)_dispersion's_part_of_PBE0's_value_kJ_per_mol": 18.0}, "the_broken_bond_in_PBE0-D3(BJ)": {"ligand": "SMe2", "distances_Å": {"Sn–S": 2.772}, "bond_order": 0.49, "relaxed_force_constant_N_per_m": 49, "ligand's_intrinsic_charge_e": 0.29, "ligand's_Bader_charge_e": 0.16, "electronic_energy_to_part_the_unrelaxed_fragments_kJ_per_mol": 99, "their_relaxation_afterwards_kJ_per_mol": {"the rest": -3, "the ligand": -2}}, "ceilings_on_the_rate": {"method": "A rough ceiling, as no path was searched: the equilibrium constant, times the rate at which the two products would rejoin if every collision of hard spheres 5 Å across did so, and at most kT/h. A barrier to rejoining, a change of spin or the need to line up makes the real rate lower, perhaps by powers of ten. It's the forward rate alone, in the high-pressure limit, so a small molecule at a reactor's pressure can be far slower, and a surface far faster. The rates aren't checked against measurements, and an error of 10 kJ/mol changes one 8-fold at 300 °C. The methods share their entropies, whose error can be tenfold too, and isn't in the spread.", "200 °C": {"log10_of_the_rate_per_s": {"ωB97M-V": 8.9, "PBE0-D3(BJ)": 8.2, "r²SCAN-D4": 8.2, "ωB97M(2)": 8.9, "CCSD(T)": 9.1}, "spread_across_methods_in_powers_of_ten": 0.9, "in_ωB97M-V": {"set_by": "the products' parting", "ΔH_kJ_per_mol": 78, "log10_of_the_prefactor_of_exp(−ΔH/RT)_per_s": 17.6}}, "300 °C": {"log10_of_the_rate_per_s": {"ωB97M-V": 10.5, "PBE0-D3(BJ)": 9.8, "r²SCAN-D4": 9.9, "ωB97M(2)": 10.5, "CCSD(T)": 10.6}, "spread_across_methods_in_powers_of_ten": 0.8, "in_ωB97M-V": {"set_by": "the products' parting", "ΔH_kJ_per_mol": 77, "log10_of_the_prefactor_of_exp(−ΔH/RT)_per_s": 17.5}}, "400 °C": {"log10_of_the_rate_per_s": {"ωB97M-V": 11.6, "PBE0-D3(BJ)": 11.0, "r²SCAN-D4": 11.1, "ωB97M(2)": 11.6, "CCSD(T)": 11.7}, "spread_across_methods_in_powers_of_ten": 0.6, "in_ωB97M-V": {"set_by": "the products' parting", "ΔH_kJ_per_mol": 75, "log10_of_the_prefactor_of_exp(−ΔH/RT)_per_s": 17.4}}}, "species": [{"species": "SnCl2(SMe2)", "name": "dichloro(dimethyl sulfide)tin", "formula": "C2H6Cl2SSn", "spin": "singlet", "starts_relaxed": {"by the learned potential": 40, "by DFT, until clearly higher": 1}, "in_PBE0-D3(BJ)": {"bonds_to_the_centre": [{"ligand": "Cl", "count": 1, "distances_Å": {"Sn–Cl": 2.425}, "bond_order": 0.79, "relaxed_force_constant_N_per_m": 147, "ligand's_intrinsic_charge_e": -0.46}, {"ligand": "Cl", "count": 1, "distances_Å": {"Sn–Cl": 2.409}, "bond_order": 0.81, "relaxed_force_constant_N_per_m": 158, "ligand's_intrinsic_charge_e": -0.45}, {"ligand": "SMe2", "count": 1, "distances_Å": {"Sn–S": 2.772}, "bond_order": 0.49, "relaxed_force_constant_N_per_m": 49, "ligand's_intrinsic_charge_e": 0.29}], "angles_degrees": {"Cl–Sn–Cl": [98], "Cl–Sn–S": [87, 88]}, "centre's_charge_e": {"intrinsic": 0.62, "Bader": 1.15}, "dipole_moment_D": 4.95, "highest_filled_level_eV": -7.06, "orbital_gap_eV": 5.6, "zero_point_energy_kJ_per_mol": 208.8, "entropy_at_298_K_J_per_mol_K": 436, "strongest_harmonic_infrared_bands_[cm⁻¹,km/mol]": [[222, 22], [304, 76], [324, 44], [1000, 25], [3060, 22]], "atoms_Å": "Sn 0.000 0.000 0.000; Cl -0.192 2.415 0.116; Cl 2.224 -0.195 0.905; C 0.176 1.113 3.420; S -0.896 -0.084 2.622; C -2.412 0.870 2.484; H 0.224 2.021 2.820; H 1.164 0.661 3.477; H -0.205 1.317 4.420; H -2.220 1.793 1.938; H -2.796 1.081 3.481; H -3.134 0.261 1.942"}}, {"species": "SnCl2", "name": "tin dichloride", "formula": "Cl2Sn", "spin": "singlet", "spins_tried": ["singlet", "triplet"], "starts_relaxed": {"by the learned potential": 14, "by DFT, until clearly higher": 6}, "in_PBE0-D3(BJ)": {"bonds_to_the_centre": [{"ligand": "Cl", "count": 2, "distances_Å": {"Sn–Cl": 2.364}, "bond_order": 0.95, "relaxed_force_constant_N_per_m": 193, "ligand's_intrinsic_charge_e": -0.39}], "angles_degrees": {"Cl–Sn–Cl": [98]}, "centre's_charge_e": {"intrinsic": 0.79, "Bader": 1.21}, "dipole_moment_D": 3.18, "highest_filled_level_eV": -8.05, "orbital_gap_eV": 4.89, "zero_point_energy_kJ_per_mol": 4.9, "entropy_at_298_K_J_per_mol_K": 305, "strongest_harmonic_infrared_bands_[cm⁻¹,km/mol]": [[120, 3], [339, 99], [357, 48]], "atoms_Å": "Sn 0.000 0.000 0.000; Cl -2.146 -0.925 0.359; Cl 0.854 -1.678 -1.430"}}, {"species": "Me2S", "name": "dimethyl sulfide", "formula": "C2H6S", "smiles": "CSC", "spin": "singlet"}], "run_times": ["search over shapes, conformers and spins, with the learned potential OrbMol-v2, 3 runs (3 to 12 atoms): 10 to 52 s each on 4 vCPUs (AMD EPYC, Intel Xeon).", "PBE0-D3(BJ) relaxations and vibrations, in the DFT code (12 atoms): 131 s on 8 vCPUs (AMD EPYC).", "single points in four functionals, with PBE0's charges and bond orders, in the DFT code (12 atoms): 103 s on 8 vCPUs (AMD EPYC).", "PBE0-D3(BJ) relaxations and vibrations, in the DFT code, 2 runs (3 to 9 atoms): 12 to 92 s each on 4 vCPUs (AMD EPYC).", "single points in four functionals, with PBE0's charges and bond orders, in the DFT code, 2 runs (3 to 9 atoms): 16 to 29 s each on 4 vCPUs (AMD EPYC).", "PBE0 single points without and with spin–orbit coupling, in the DFT code, 3 runs (3 to 12 atoms): 3 to 19 s each on 4 vCPUs (AMD EPYC).", "CCSD(T) in a triple-zeta basis, and MP2 in a quadruple-zeta one, in the DFT code (12 atoms): 124 s on 16 vCPUs (AMD EPYC).", "CCSD(T) in a triple-zeta basis, and MP2 in a quadruple-zeta one, in the DFT code, 2 runs (3 to 9 atoms): 8 to 10 s each on 8 vCPUs (AMD EPYC).", "PBE0-D3(BJ) single points of the two unrelaxed fragments, in the DFT code (3 atoms): 9 s on 4 vCPUs (AMD EPYC)."]}